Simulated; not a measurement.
{"formula": "NaLiUCl6", "space_group": "P-31c", "property": "refractive index and optical absorption", "method": {"name": "r²SCAN+U by independent particles, moved to HSE06's gap, without excitons, local fields, phonons or spin–orbit coupling", "program": "dft", "known_error": "We have no test on magnets, and in our tests on 54 other crystals with direct gaps over 1.2 eV, it missed the refractive index measured below the gap by 3% on average."}, "notes": ["In a magnet one shift for all transitions is crude, and those within an ion's own shell, which colour many such crystals, are missing. With uranium, spin–orbit coupling could lower the edge by anything from almost nothing to about 1.2 eV, and no value from this spectrum is corrected for that. If p, d or f levels of uranium form a band edge, spin–orbit coupling mixes them, which can brighten a weak or forbidden transition, though not one that parity forbids, and can shrink the spread between polarisations. r²SCAN+U misplaces the f levels of uranium, so the transitions from or to them are unreliable.", "Spin–orbit coupling, which is left out, splits a partly filled f shell, and may change the gap and this spectrum markedly.", "The onsets share the error of HSE06's gap. We have no test on such magnets, and in our tests on four magnetic dioxides of actinides HSE06 missed the measured gap by 0.3 eV on average.", "Coordinates of k are in the reciprocal axes of the conventional cell.", "The remaining notes are on the crystal's structure and ground state.", "The ground state's moments on uranium are the spins alone, without the orbital moments that spin–orbit coupling brings. The real moments on uranium, and their order, may be quite different, or they may vanish.", "In our tests on UO₂, CeO₂ and CeF₃, the gap in r²SCAN+U was about 1 to 3 eV too narrow (against the measured gaps in Chen and Kaltsoyannis, J. Phys. Chem. C 126, 11426, 2022; Lukens et al., Chemical Science, 2023; and Itoh et al., Journal of Luminescence, 2009).", "With spin–orbit coupling a gap in r²SCAN+U is usually too narrow, so it needn't be nearer the real one than the gap without.", "r²SCAN+U can choose the wrong magnetic order, or give one to a crystal that really has none."], "caution": "Some of these results are doubtful; see the notes after them.", "values": {"refractive_index_at_long_wavelengths": 1.72, "electronic_permittivity": 2.97, "refractive_index_at_589_nm": 1.75, "refractive_index_at_589_nm_by_polarisation": {"across c": 1.76, "along c": 1.73}, "birefringence_at_long_wavelengths": 0.024, "birefringence_at_589_nm": 0.027, "abbe_number": 35, "onset_of_direct_absorption_at_1_per_μm_eV": 4.74, "onset_above_band_gap_eV": 1.44, "onset_of_direct_absorption_at_10_per_μm_eV": 5.31, "direct_absorption_at_589_nm_per_μm": 0, "efficiency_of_an_ideal_solar_cell_0.5_μm_thick_by_direct_absorption_percent": 0.3}, "structure": {"cell": {"a": 6.629, "c": 12.454}, "sites": [["Na", "2b", 0, 0, 0], ["Li", "2c", "1/3", "2/3", 0.25], ["U", "2d", "2/3", "1/3", 0.25], ["Cl", "12i", 0.0052, 0.3542, 0.1305]], "relaxed_in": "r²SCAN+U (U = 1 eV on uranium)", "starting_structure": "a calculated one from the Alexandria database"}, "ground_state": {"method": "r²SCAN+U", "program": "dft", "energy_above_hull_meV_per_atom": 0, "magnetic_order": "ferromagnetic", "kind_of_order_is_decided_in_this_method": false}, "notes_on_the_results": {"notes": ["Every transition is moved up by 1.40 eV, which makes the least direct gap 3.30 eV, as in HSE06. That is also its band gap.", "The transition across r²SCAN+U's least direct gap, at a point near k = (0.64, −0.29, 0.28), is forbidden or nearly so: its Kane energy 2|p|²/m is under 0.01 eV. The first transition at that point whose mean Kane energy is 1 eV or more lies 2.45 eV higher.", "Direct absorption that is under 1 per μm, but can still matter in a thick piece, begins at the least direct gap of 3.30 eV.", "Some polarisation reaches 1 per μm at 3.32 eV, but from 3.33 to 4.74 eV none does, and only at 4.75 eV do they all. By axis, it is first reached at 3.32 eV across c and 4.75 eV along c. In between, the strongest absorption falls back to 0.00 per μm, at 3.68 eV.", "Up to 10 eV, the mean ε₂, smoothed by 0.1 eV, has peaks of 0.50 at 4.9 eV, 2.1 at 6.0 eV, 1.6 at 6.9 eV and 3.9 at 8.2 eV.", "A weaker band lies below the main absorption, and the onset at 1 per μm may be either's.", "The remaining notes are on the crystal's structure and ground state.", "The magnetic order is undecided, since the lowest states are too close to rank with confidence."]}, "run_times": {"this_property": ["HSE06 single point with band energies (18 atoms, 32 k-points, bands at 2 k-points, spin-polarised): 9.2 min on 16 vCPUs (Intel Xeon).", "HSE06 single point with band energies (18 atoms, 32 k-points, bands at 2 k-points, spin-polarised): 4.1 min on 32 vCPUs (Intel Xeon).", "PBEsol+U single point, 2 runs (18 atoms, 12 k-points, spin-polarised): 16 to 24 s each on 4 vCPUs (Intel Xeon).", "PBEsol+U search for the lowest filling of the orbitals (18 atoms, 12 k-points, spin-polarised, light settings): 79 s on 4 vCPUs (Intel Xeon).", "r²SCAN+U single point with independent-particle optics, 2 runs (18 atoms, 108 k-points, spin-polarised): 34 s (1 k-point for the optics, 57 empty bands) and 10 min (110 empty bands, k·p interpolation between the k-points) on 16 vCPUs (Intel Xeon).", "Together these used 7.6 vCPU-hours."]}}